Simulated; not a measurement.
{"formula": "CuMg30AlO32", "space_group": "P4/mmm", "property": "lattice thermal conductivity", "of": {"temperature_K": 300}, "method": {"name": "the phonons' Boltzmann equation with three-phonon, four-phonon and isotope scattering, and wave-like tunnelling between branches, on forces from r²SCAN", "program": "The DFT code, phono3py 4.13 and FourPhonon 1.3, with our own scripts for the force constants", "known_error": "In our test of r²SCAN near 300 K on 44 crystals that are bonded in three dimensions, it lay typically 13% above single crystals' measured values and 50% above polycrystals', and one in ten was off by a factor of 2."}, "notes": ["The conductivity is a mean over directions, for the perfect lattice as it is at 0 K, whether or not that survives to this temperature.", "The force constants were fitted to the forces in 22 randomly displaced supercells, with Born charges found by perturbation theory with r²SCAN.", "The strongest bonds set the cubic forces' share, which says little of a loosely held atom.", "The carriers' medians are weighted by the heat that each mode carries, and that of the free path needn't be the product of the other two. These medians follow whichever modes still carry the heat, so more scattering can raise them.", "Branches are counted from the lowest at each wavevector.", "The phonons' mesh has 125 wavevectors, and a listed mode's share of the heat is that of all its equivalent wavevectors together. The modes nearest Γ also stand for the longer waves that the mesh misses, so their shares, and those of the lowest frequencies, depend on the mesh.", "Tunnelling between branches is in the conductivity, and is left out of the shares of the heat and of the medians.", "This cell is nearly made up of copies of a smaller one, whose branches it folds together, so tunnelling's share isn't settled. In our test, on structures that a learned potential relaxed and with its forces, practically pure MgO, Si and AlN in cells of 16 to 64 atoms got 11 to 25% less conductivity than in their own cells, and up to 22% of it counted as tunnelling, against under 1%.", "The crystal is taken as perfectly ordered, and any mixing of its elements on one kind of site, as in a solid solution, would usually lower the conductivity, and greatly if their masses differ widely.", "Wavevectors q are in the reciprocal axes of the conventional cell.", "The remaining notes are on the crystal's structure and ground state.", "r²SCAN binds monovalent Cu in oxides too weakly against divalent Cu and the metal, by about 0.1 eV for each Cu atom in our test against measurement. So it makes Cu₂O unstable against CuO and Cu, though the real one is stable.", "r²SCAN puts Cu's and Ag's filled d levels too high, so such a compound's gap is typically 0.8 to 1.5 eV too narrow, and can close."], "caution": "The crystal's structure or ground state is in some doubt; see the notes after the results.", "structure": {"cell": {"a": 8.395, "c": 8.43}, "sites": [["Cu", "1a", 0, 0, 0], ["Mg", "1c", 0.5, 0.5, 0], ["Mg", "1d", 0.5, 0.5, 0.5], ["Mg", "2e", 0, 0.5, 0.5], ["Mg", "2f", 0, 0.5, 0], ["Mg", "4j", 0.2481, 0.2481, 0], ["Mg", "4k", 0.2501, 0.2501, 0.5], ["Mg", "8s", 0.2481, 0, 0.2468], ["Mg", "8t", 0.2496, 0.5, 0.2489], ["Al", "1b", 0, 0, 0.5], ["O", "2g", 0, 0, 0.2806], ["O", "2h", 0.5, 0.5, 0.2514], ["O", "4i", 0, 0.5, 0.2539], ["O", "4l", 0.2594, 0, 0], ["O", "4m", 0.2391, 0, 0.5], ["O", "4n", 0.251, 0.5, 0], ["O", "4o", 0.2485, 0.5, 0.5], ["O", "8r", 0.2494, 0.2494, 0.2504]], "relaxed_in": "r²SCAN", "starting_structure": "a calculated one from the Materials Project"}, "values": {"conductivity_W_per_m_K": 21, "conductivity_by_axis_W_per_m_K": {"a": 22, "b": 22, "c": 20}, "isotopically_pure_conductivity_W_per_m_K": 22, "conductivity_in_100_nm_grains_W_per_m_K": 11, "conductivity_by_axis_within_one_100_nm_grain_W_per_m_K": {"a": 11, "b": 11, "c": 10}, "frequency_below_which_heat_is_carried_in_100_nm_grains_cm-1": {"50%": 187, "90%": 392}, "percent_of_heat_by_the_lowest_three_branches_in_100_nm_grains": 22, "lattice_thermal_diffusivity_mm2_per_s": 6.4, "isochoric_heat_capacity_MJ_per_m3_K": 3.3, "heat_carriers": {"median_free_path_nm": 150, "median_speed_km_per_s": 5.9, "median_lifetime_ps": 28, "percent_of_heat_capacity_that_carries_half_the_heat": 0.13}, "frequency_below_which_heat_is_carried_cm-1": {"50%": 70, "90%": 311}, "percent_of_heat_by_frequency_cm-1": {"0 to 50": 38, "50 to 100": 21, "100 to 150": 10, "150 to 200": 10, "200 to 250": 8, "250 to 300": 3, "300 to 350": 5, "350 to 400": 2, "over 400": 4}, "percent_of_heat_by_branch": {"1": 22, "2": 34, "3": 3, "4": 3, "5": 2, "6": 4, "7 to 192": 31}, "modes_that_carry_the_most_heat": [{"branch": 2, "at": "q = (1/5, 0, 0)", "equivalent_wavevectors": 4, "frequency_cm-1": 50, "speed_km_per_s": 6.1, "lifetime_ps": 160, "percent_of_heat": 13.1}, {"branch": 1, "at": "q = (1/5, 0, 0)", "equivalent_wavevectors": 4, "frequency_cm-1": 50, "speed_km_per_s": 6.1, "lifetime_ps": 160, "percent_of_heat": 13.0}, {"branch": 2, "at": "q = (1/5, 0, 1/5)", "equivalent_wavevectors": 8, "frequency_cm-1": 70, "speed_km_per_s": 5.9, "lifetime_ps": 65, "percent_of_heat": 8.7}, {"branch": 1, "at": "q = (0, 0, 1/5)", "equivalent_wavevectors": 2, "frequency_cm-1": 50, "speed_km_per_s": 6.1, "lifetime_ps": 150, "percent_of_heat": 6.2}, {"branch": 2, "at": "q = (0, 0, 1/5)", "equivalent_wavevectors": 2, "frequency_cm-1": 50, "speed_km_per_s": 6.1, "lifetime_ps": 150, "percent_of_heat": 6.2}, {"branch": 2, "at": "q = (1/5, 1/5, 0)", "equivalent_wavevectors": 4, "frequency_cm-1": 70, "speed_km_per_s": 5.7, "lifetime_ps": 73, "percent_of_heat": 4.5}, {"branch": 6, "at": "q = (1/5, 1/5, 1/5)", "equivalent_wavevectors": 8, "frequency_cm-1": 140, "speed_km_per_s": 8.7, "lifetime_ps": 8.2, "percent_of_heat": 2.0}, {"branch": 3, "at": "q = (1/5, 0, 0)", "equivalent_wavevectors": 4, "frequency_cm-1": 70, "speed_km_per_s": 8.6, "lifetime_ps": 11, "percent_of_heat": 1.9}], "heat_capacity_weighted_anharmonic_linewidth_percent_of_frequency": 0.93, "cubic_forces_at_classical_thermal_displacements_percent_of_harmonic": 12, "four_phonon_percent_of_heat_carrying_phonons_scattering": 5, "tunnelling_percent_of_conductivity": null}, "ground_state": {"method": "r²SCAN", "program": "dft", "energy_above_hull_meV_per_atom": 25, "magnetic_order": "none"}, "notes_on_the_results": {"notes": ["The conductivity would be 6% higher without four-phonon scattering, and unchanged in the relaxation-time approximation.", "Our own correction for the longest sound waves, which phono3py's mesh samples poorly, gives 20% of the conductivity.", "The grains' walls are taken to scatter every phonon. The conductivity in grains includes 2.7 W/(m K) of tunnelling, which was calculated again with the walls' scattering added to the modes' widths. The values by axis within one grain include tunnelling.", "Tunnelling isn't calculated again for the mean values without four-phonon scattering and with one isotope of each element, but is held at 2.7 W/(m K).", "By the fitted force constants, the lowest optical mode at Γ is 99 cm⁻¹, moving the atoms mostly along c, with 93% of its kinetic energy on Cu; and the lowest mode of the waves that double the cell, at X, is 93 cm⁻¹, moving the atoms mostly along c, with 91% of its kinetic energy on Cu. A mode can be low because its atoms are heavy, so these shares needn't show which atom is held most loosely.", "A separate calculation of its harmonic spectrum, by frozen waves, found no imaginary mode at its own wavevectors.", "The remaining notes are on the crystal's structure and ground state.", "Learned potentials relaxed some other structures of this formula and put them higher, and DFT didn't calculate them, so one may still be lower."]}, "run_times": {"this_property": ["Drawing of randomly displaced supercells: 5 s on 4 vCPUs (AMD EPYC).", "r²SCAN single point, 26 runs: from 28 s (192 atoms, 4 k-points) to 2.1 min (320 atoms, 2×2×2 k-mesh) on 16 vCPUs, summing to 25 min.", "r²SCAN DFPT permittivity and Born charges with their ground state (64 atoms, 36 k-points, further k-points of its own for the field's response): 92 s on 16 vCPUs (AMD EPYC).", "phono3py and FourPhonon, phonon Boltzmann transport with three-phonon scattering and randomly sampled four-phonon processes, after a fit of force constants to given forces (64 atoms, 125 three-phonon q-points): 21 min on 16 vCPUs (AMD EPYC).", "Together these used 13 vCPU-hours."]}}